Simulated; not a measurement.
{"formula": "Mg2TeSe", "space_group": "P3m1", "property": "doping limits", "method": {"name": "r²SCAN+rVV10 supercells of the charged native defects, at one k-point, corrected for their size, and set against HSE06's band edges", "program": "VASP 6.6.1, with our DFT code for the band edges and the permittivity, and pydefect 0.10.1 for the correction", "known_error": "Where two crystals' limits differed by 0.75 eV or more, the one with the lower value had reached the higher measured carrier density in 26 of 26 p-type pairs, mostly against three oxides, and 36 of 47 n-type ones, and in wide gaps the limits can be too hopeful by 0.7 eV or more."}, "notes": ["The limits are from vacancies of Mg, Te and Se; interstitial Mg, Te and Se; the antisites Se on Mg, Te on Mg, Mg on Se and Mg on Te. Net charges are in brackets, with any spin. With its electrons paired, each is taken at its usual charges, or, if it has none, at growing charges of both signs, up to one that is too great for it, and beyond 4 only as far as its ions' full charges lead. Unpaired electrons are tried where one of those states has a level for them. A listed state needn't be the defect's stable one anywhere in the gap, and at a high charge may include carriers that the host traps beside it. The supercell has 48 atoms, and its images lie 11.3 Å apart. There, at one mean-value k-point, away from Γ, VASP relaxed 68 defect structures with PBEsol, and then, with r²SCAN+rVV10, each defect's best at each charge that it held. A relaxation stops, often at its first step in the second functional, once it is predicted to gain under 4 meV more in the first or 8 meV in the second, and that gain is counted. One that runs out of steps may have up to 50 meV left. The size correction (after Kumagai and Oba) uses a static permittivity of 7.0 to 7.5 by axis.", "A limit is the Fermi level at which the first of these native defects costs nothing, and says nothing of whether a dopant dissolves or is shallow.", "The remaining notes are on the crystal's structure and ground state.", "The gap in r²SCAN+rVV10 is typically 20 to 30% too narrow, by our tests.", "With spin–orbit coupling a gap in r²SCAN+rVV10 is usually too narrow, so it needn't be nearer the real one than the gap without."], "caution": "Some of these results are doubtful; see the notes after them.", "structure": {"cell": {"a": 4.38, "c": 7.116}, "sites": [["Mg", "1a", 0, 0, 0], ["Mg", "1b", "1/3", "2/3", 0.4598], ["Te", "1a", 0, 0, 0.6073], ["Se", "1b", "1/3", "2/3", 0.0989]], "relaxed_in": "r²SCAN+rVV10", "starting_structure": "a calculated one from the Alexandria database"}, "values": {"host_band_gap_eV": 2.67, "p_type_limit_above_valence_band_eV": 0.07, "n_type_limit_below_conduction_band_eV": null, "growth_for_these_limits": "the best for each doping"}, "ground_state": {"method": "r²SCAN+rVV10", "program": "our DFT code", "energy_above_hull_meV_per_atom": 35, "magnetic_order": "none"}, "notes_on_the_results": {"notes": ["Aligned by the mean electrostatic potential, HSE06's valence-band top lies 0.28 eV below r²SCAN+rVV10's, and its conduction-band bottom 0.02 eV above r²SCAN+rVV10's, whose gap is 2.36 eV with the supercell's settings. These values leave out spin–orbit coupling, which narrows the ground state's gap by 0.26 eV. The chemical potentials are bounded by the crystal's competing phases, calculated in our DFT code with r²SCAN+rVV10 at 0 K. Any lower form of its own formula is ignored. These energies put the crystal 35 meV per atom above its competing phases of other formulas, so it is taken as level with them, which narrows the chemical potentials' range or fixes them.", "p-type limit: 0.07 eV, counted from the valence-band top into the gap. With the Fermi level there, interstitial Mg (2+) costs nothing. The mean of this limit and that from DD-RSH-CAM's edge is too near zero to tell whether p-type doping is hindered. This is with chemical potentials, counted from the elements at 0 K, of −1.97 eV for Mg, −0.09 eV for Te and −0.98 eV for Se, in equilibrium with solid MgSe from the Materials Project, solid MgTe from the Materials Project and solid MgTe₂ from the Materials Project.", "In that growth, with the Fermi level at the valence-band top, the formation energies, in the order in which the donors would pin it, are −0.14 eV for interstitial Mg (2+), 0.63 eV for Te on Mg (2+), 0.82 eV for the Se vacancy (2+), 0.83 eV for the Te vacancy (2+), 2.35 eV for Mg on Te (4+), 1.73 eV for Se on Mg (2+), 2.69 eV for Mg on Te (3+, spin 1/2), 1.20 eV for Te on Mg (+, spin 1/2), 2.92 eV for Mg on Te (2+), 3.13 eV for Mg on Se (2+), 1.82 eV for interstitial Mg (+, spin 1/2), 2.04 eV for Se on Mg (+, spin 1/2), 4.63 eV for Mg on Se (+, spin 1/2) and 4.71 eV for Mg on Te (+, spin 1/2). For Te on Mg (4+) and Mg on Se (4+) there is only a rough estimate from PBEsol, by which each would pin the Fermi level later. Interstitial Mg (2+) has 3 Te at 2.89 Å, 3 Se at 2.98 Å and 3 Mg at 3.13 Å.", "n-type limit: not settled, since the whole cell rearranged around one form of Se on Mg (4−), which might pin first. The structures that did settle put it at −0.59 eV or more, counted from the conduction-band bottom into the gap. Only with the Fermi level at that value would the Mg vacancy (2−) cost nothing. This is with chemical potentials, counted from the elements at 0 K, of 0.00 eV for Mg, −2.06 eV for Te and −2.95 eV for Se, in equilibrium with elemental Mg, solid MgSe from the Materials Project and solid MgTe from the Materials Project.", "In that growth, with the Fermi level at the conduction-band bottom, the formation energies, in the order in which the acceptors would pin it, are 1.19 eV for the Mg vacancy (2−), 1.92 eV for interstitial Se (2−), 2.27 eV for the Se vacancy (2−), 4.56 eV for Se on Mg (4−), 2.41 eV for the Te vacancy (2−), 2.63 eV for interstitial Te (2−), 4.79 eV for Mg on Se (3−, spin 1/2), 4.92 eV for Se on Mg (3−, spin 1/2), 1.65 eV for the Te vacancy (−, spin 1/2), 6.67 eV for Mg on Se (4−), 3.37 eV for Mg on Se (2−), 1.69 eV for the Se vacancy (−, spin 1/2), 3.84 eV for Mg on Te (2−), 4.57 eV for Se on Mg (2−), 2.72 eV for Mg on Se (−, spin 1/2), 2.95 eV for the Mg vacancy (−, spin 1/2), 3.25 eV for Mg on Te (−, spin 1/2), 3.41 eV for interstitial Se (−, spin 1/2), 3.69 eV for interstitial Te (−, spin 1/2) and 5.79 eV for Se on Mg (−, spin 1/2). Where a defect costs more at a greater charge, by these energies it never takes that charge with the Fermi level in the gap. Around the Mg vacancy (2−), its 3 nearest Se (at first 2.63 Å away) move about 0.05 Å outwards, and its nearest Te (at first 2.79 Å away) moves about 0.15 Å inwards.", "HSE06 often falls short in a gap this wide. DD-RSH-CAM, a hybrid whose exact exchange follows the crystal's screening in r²SCAN, puts the band edges 3.4 eV apart, by our DFT code and without spin–orbit coupling. With its edges in place of HSE06's, the same defects would give a p-type limit of 0.45 eV. In our tests on four oxides and nitrides, published n-type limits lay within about 0.2 eV of DD-RSH-CAM's, and three p-type ones between the two hybrids'.", "Se on Mg (4+) and Se on Mg (3+) are left out, since each doesn't hold that charge here, and takes electrons from the valence band or from distant atoms. Mg on Te (4−) and Mg on Te (3−) are left out, since each doesn't hold that charge here, and gives electrons to the conduction band or to distant atoms. Whether a defect holds a charge was tested only in PBEsol or r²SCAN, so a state that is left out might be held with the Fermi level between r²SCAN's band edge and HSE06's. The p-type limit lies beyond r²SCAN's own band edge, so such a state could pin the Fermi level sooner.", "The remaining notes are on the crystal's structure and ground state.", "Another structure of this formula, one from Alexandria in space group I-42d, lies 12 meV per atom below the crystal."]}, "run_times": {"this_property": ["Our DFT code, r²SCAN single point, 2 runs (4 atoms): 6 s (108 k-points) and 11 s (450 k-points) on 4 vCPUs (AMD EPYC).", "Our DFT code, r²SCAN single point with band energies, 2 runs (4 atoms, 108 k-points): 6 s (bands at 7 k-points) and 11 s (bands at 68 k-points) on 4 vCPUs (AMD EPYC).", "Our DFT code, HSE06 single point (4 atoms, 108 k-points): 12 s on 16 vCPUs (AMD EPYC).", "Our DFT code, r²SCAN single point with band energies (4 atoms, 196 k-points, bands at 4 k-points): 8 s on 4 vCPUs (Intel Xeon).", "Our DFT code, r²SCAN DFPT Γ-point phonons, permittivity and Born charges with their ground state (4 atoms, 144 k-points, further k-points of its own for the field's response): 42 s on 4 vCPUs (AMD EPYC).", "pydefect, finite-size charge corrections, 102 runs: 2 to 3 s each on 4 vCPUs, summing to 3.6 min.", "Our DFT code, r²SCAN DFPT permittivity and Born charges with their ground state (4 atoms, 144 k-points, further k-points of its own for the field's response): 37 s on 4 vCPUs (AMD EPYC).", "Our DFT code, RPA@r²SCAN dielectric matrix at one q-point with its ground state (4 atoms, 9 k-points, 1,061 empty bands, 150 eV screening cutoff): 17 s on 16 vCPUs (AMD EPYC).", "Our DFT code, DD-RSH-CAM single point (4 atoms, 108 k-points): 19 s on 16 vCPUs (Intel Xeon).", "Its runs, timed or not, include those on the perfect crystal, and any on an element, but not those behind its hull of competing phases."]}}